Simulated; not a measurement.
{"formula": "ZrSnO4", "space_group": "I-4m2", "property": "lattice thermal conductivity", "of": {"temperature_K": 600}, "method": {"name": "the phonons' Boltzmann equation with three-phonon, four-phonon and isotope scattering, and wave-like tunnelling between branches, on forces from r²SCAN", "program": "The DFT code, phono3py 4.13 and FourPhonon 1.3, with our own scripts for the force constants", "known_error": "In our test of r²SCAN near 300 K on 44 crystals that are bonded in three dimensions, it lay typically 13% above single crystals' measured values and 50% above polycrystals', and one in ten was off by a factor of 2."}, "notes": ["The crystal is taken as perfectly ordered, and any mixing of its elements on one kind of site, as in a solid solution, would usually lower the conductivity, and greatly if their masses differ widely.", "The conductivity is a mean over directions, for the perfect lattice as it is at 0 K, whether or not that survives to this temperature.", "The force constants were fitted to the forces in 156 randomly displaced supercells, with Born charges found by perturbation theory with r²SCAN.", "The strongest bonds set the cubic forces' share, which says little of a loosely held atom.", "The carriers' medians are weighted by the heat that each mode carries, and that of the free path needn't be the product of the other two. These medians follow whichever modes still carry the heat, so more scattering can raise them.", "Branches are counted from the lowest at each wavevector.", "The phonons' mesh has 2,250 wavevectors, and a listed mode's share of the heat is that of all its equivalent wavevectors together. The modes nearest Γ also stand for the longer waves that the mesh misses, so their shares, and those of the lowest frequencies, depend on the mesh.", "Tunnelling between branches is in the conductivity, and is left out of the shares of the heat and of the medians.", "The grains' walls are taken to scatter every phonon. The values by axis within one grain have the bulk crystal's tunnelling.", "An element's sites are numbered in the order in which the structure lists them.", "Wavevectors q are in the reciprocal axes of the conventional cell.", "The values leave out spin–orbit coupling.", "The remaining notes are on the crystal's structure and ground state.", "The gap in r²SCAN is typically 20 to 30% too narrow, by our tests."], "caution": "The crystal's structure or ground state is in some doubt; see the notes after the results.", "values": {"conductivity_W_per_m_K": 8.9, "conductivity_by_axis_W_per_m_K": {"a": 10, "b": 10, "c": 5.7}, "isotopically_pure_conductivity_W_per_m_K": 8.9, "conductivity_in_100_nm_grains_W_per_m_K": 6.9, "conductivity_by_axis_within_one_100_nm_grain_W_per_m_K": {"a": 8.3, "b": 8.3, "c": 4.1}, "frequency_below_which_heat_is_carried_in_100_nm_grains_cm-1": {"50%": 103, "90%": 293}, "percent_of_heat_by_the_lowest_three_branches_in_100_nm_grains": 69, "lattice_thermal_diffusivity_mm2_per_s": 3.3, "isochoric_heat_capacity_MJ_per_m3_K": 2.72, "heat_carriers": {"median_free_path_nm": 19, "median_speed_km_per_s": 3.3, "median_lifetime_ps": 5.1, "percent_of_heat_capacity_that_carries_half_the_heat": 2.8}, "frequency_below_which_heat_is_carried_cm-1": {"50%": 88, "90%": 270}, "percent_of_heat_by_frequency_cm-1": {"0 to 50": 21, "50 to 100": 37, "100 to 150": 15, "150 to 200": 7, "200 to 250": 7, "250 to 300": 5, "300 to 350": 1, "350 to 400": 0, "400 to 450": 2, "over 450": 4}, "percent_of_heat_by_branch": {"1": 32, "2": 26, "3": 18, "4": 3, "5": 4, "6": 3, "7 to 18": 14}, "modes_that_carry_the_most_heat": [{"branch": 3, "at": "q = (0, 0, 1/5)", "equivalent_wavevectors": 2, "frequency_cm-1": 41, "speed_km_per_s": 6.5, "lifetime_ps": 43, "percent_of_heat": 1.9}, {"branch": 2, "at": "q = (1/15, 0, 0)", "equivalent_wavevectors": 4, "frequency_cm-1": 14, "speed_km_per_s": 2.5, "lifetime_ps": 160, "percent_of_heat": 1.9}, {"branch": 3, "at": "q = (1/15, 0, 1/5)", "equivalent_wavevectors": 8, "frequency_cm-1": 54, "speed_km_per_s": 6.4, "lifetime_ps": 11, "percent_of_heat": 1.5}, {"branch": 1, "at": "q = (1/15, 0, 1/5)", "equivalent_wavevectors": 8, "frequency_cm-1": 21, "speed_km_per_s": 2.5, "lifetime_ps": 70, "percent_of_heat": 1.5}, {"branch": 1, "at": "q = (1/15, 0, 0)", "equivalent_wavevectors": 4, "frequency_cm-1": 12, "speed_km_per_s": 2.6, "lifetime_ps": 110, "percent_of_heat": 1.4}, {"branch": 2, "at": "q = (1/15, 0, 1/5)", "equivalent_wavevectors": 8, "frequency_cm-1": 29, "speed_km_per_s": 3.5, "lifetime_ps": 32, "percent_of_heat": 1.4}, {"branch": 3, "at": "q = (1/15, 0, 0)", "equivalent_wavevectors": 4, "frequency_cm-1": 43, "speed_km_per_s": 7.5, "lifetime_ps": 11, "percent_of_heat": 1.1}, {"branch": 2, "at": "q = (2/15, 1/15, 1/5)", "equivalent_wavevectors": 16, "frequency_cm-1": 51, "speed_km_per_s": 4.5, "lifetime_ps": 9.9, "percent_of_heat": 1.0}], "heat_capacity_weighted_anharmonic_linewidth_percent_of_frequency": 2.9, "cubic_forces_at_classical_thermal_displacements_percent_of_harmonic": 19, "four_phonon_percent_of_heat_carrying_phonons_scattering": 11, "tunnelling_percent_of_conductivity": 5}, "structure": {"cell": {"a": 3.969, "c": 10.718}, "sites": [["Zr", "2a", 0, 0, 0], ["Sn", "2c", 0, 0.5, 0.25], ["O", "4e", 0, 0, 0.2027], ["O", "4f", 0, 0.5, 0.0541]], "relaxed_in": "r²SCAN", "starting_structure": "a calculated one from the Alexandria database"}, "ground_state": {"method": "r²SCAN", "program": "dft", "energy_above_hull_meV_per_atom": 86, "magnetic_order": "none"}, "notes_on_the_results": {"notes": ["The conductivity would be 13% higher without four-phonon scattering, and 1% lower in the relaxation-time approximation.", "Our own correction for the longest sound waves, which phono3py's mesh samples poorly, gives 6% of the conductivity.", "Tunnelling isn't calculated again for the mean values without four-phonon scattering, with one isotope of each element and in grains, but is held at 0.43 W/(m K).", "By the fitted force constants, the lowest optical mode at Γ is 145 cm⁻¹, moving the atoms mostly perpendicular to c, with 36% of its kinetic energy on Zr, 33% on O (20% on O2 and 13% on O1) and 31% on Sn; and the lowest mode of the waves that double the cell, at the zone-boundary point q = (0, 0, 1), is 42 cm⁻¹, moving the atoms mostly perpendicular to c, with 45% of its kinetic energy on Sn, 33% on Zr and 22% on O (12% on O1 and 10% on O2).", "A separate calculation of its harmonic spectrum, by frozen waves, found no imaginary mode at its own wavevectors.", "The remaining notes are on the crystal's structure and ground state.", "Another structure of this formula, one from Alexandria in space group Cmmm, lies 44 meV per atom below the crystal."]}, "run_times": {"this_property": ["Drawing of randomly displaced supercells: 1 s on 4 vCPUs (AMD EPYC).", "r²SCAN single point, 160 runs: from 7 s (18 atoms, 12 k-points) to 22 s (30 atoms, 15 k-points) on 4 vCPUs (AMD EPYC), summing to 29 min.", "r²SCAN DFPT permittivity and Born charges with their ground state (6 atoms, 128 k-points, further k-points of its own for the field's response): 12 s on 4 vCPUs (AMD EPYC).", "phono3py and FourPhonon, phonon Boltzmann transport with three-phonon scattering and randomly sampled four-phonon processes, after a fit of force constants to given forces (6 atoms, 2,250 three-phonon q-points): 4.0 min on 16 vCPUs (AMD EPYC).", "Together these used 3.0 vCPU-hours."]}}